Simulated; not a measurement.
{"formula": "C8H15Cl3N2O4", "space_group": "P2_1", "property": "electric field gradients and quadrupole couplings", "method": {"name": "r²SCAN+rVV10", "program": "dft", "known_error": "In our tests on 74 crystals, 83 quadrupole couplings of various elements lay typically 10% from the measured ones, and within 25% four times in five, though small ones can be far off."}, "notes": ["The gradients are for atoms at rest. Vzz is the tensor's principal value of largest size. A coupling is the size of eQVzz/h, for the isotope's tabulated quadrupole moment Q (Stone, IAEA, INDC(NDS)-0833, 2021). A site's number counts its element's sites in the structure's order.", "Our tests had no ²H, and no ¹⁴N in a molecule. Where water or a CH₃, NH₃ or NH₄ group turns, a measured coupling is an average, and can be far smaller.", "The remaining notes are on the crystal's structure and ground state.", "In a crystal of molecules, the gap in r²SCAN+rVV10 was typically 35 to 45% narrower than by G₀W₀ in our tests."], "caution": "Some of these results are doubtful; see the notes after them.", "structure": {"cell": {"a": 5.613, "b": 8.929, "c": 12.331, "beta": 97.89}, "sites": [["C", "2a", 0.1056, 0, 0.1434], ["C", "2a", 0.1565, 0.8959, 0.6574], ["C", "2a", 0.1839, 0.8935, 0.7822], ["C", "2a", 0.2508, 0.8489, 0.14], ["C", "2a", 0.3573, 0.0078, 0.8388], ["C", "2a", 0.3647, 0.8814, 0.4865], ["C", "2a", 0.387, 0.3718, 0.5515], ["C", "2a", 0.3919, 0.8711, 0.6112], ["H", "2a", 0.0075, 0.9102, 0.8087], ["H", "2a", 0.0255, 0.8096, 0.6269], ["H", "2a", 0.0273, 0.7769, 0.4413], ["H", "2a", 0.0786, 1.0022, 0.6258], ["H", "2a", 0.1026, 0.1822, 0.8135], ["H", "2a", 0.2202, 0.7526, 0.3529], ["H", "2a", 0.2438, 0.7831, 0.813], ["H", "2a", 0.2568, 0.6555, 0.4721], ["H", "2a", 0.2806, 0.9878, 0.4597], ["H", "2a", 0.3079, 0.1901, 0.7286], ["H", "2a", 0.3659, 0.998, 0.9273], ["H", "2a", 0.3868, 0.2376, 0.86], ["H", "2a", 0.4692, 0.762, 0.6371], ["H", "2a", 0.4607, 0.4947, 0.1815], ["H", "2a", 0.4768, 0.4567, 0.3578], ["O", "2a", 0.2087, 0.7473, 0.2051], ["O", "2a", 0.2596, 0.4874, 0.5404], ["O", "2a", 0.3234, 0.2474, 0.5868], ["O", "2a", 0.3937, 0.8463, 0.0722], ["N", "2a", 0.2074, 0.7587, 0.4356], ["N", "2a", 0.282, 0.1636, 0.8078], ["Cl", "2a", 0.0499, 0.509, 0.7406], ["Cl", "2a", 0.1059, 0.5105, 0.9781], ["Cl", "2a", 0.31, 0.1531, 0.1464]], "relaxed_in": "r²SCAN+rVV10", "starting_structure": "a measured one from the Crystallography Open Database"}, "values": {"sites": {"C1": {"Vzz_1e21_V_per_m2": -3.23, "asymmetry": 0.08}, "C2": {"Vzz_1e21_V_per_m2": 0.58, "asymmetry": 0.78}, "C3": {"Vzz_1e21_V_per_m2": 0.71, "asymmetry": 0.91}, "C4": {"Vzz_1e21_V_per_m2": 3.14, "asymmetry": 0.33}, "C5": {"Vzz_1e21_V_per_m2": 3.96, "asymmetry": 0.25}, "C6": {"Vzz_1e21_V_per_m2": 3.64, "asymmetry": 0.15}, "C7": {"Vzz_1e21_V_per_m2": 3.77, "asymmetry": 0.2}, "C8": {"Vzz_1e21_V_per_m2": 1.01, "asymmetry": 0.55}, "H1": {"Vzz_1e21_V_per_m2": 2.73, "asymmetry": 0.03, "isotope": "2H", "quadrupole_coupling_size_MHz": 0.189, "highest_NQR_line_MHz": 0.143}, "H2": {"Vzz_1e21_V_per_m2": 2.72, "asymmetry": 0.04, "isotope": "2H", "quadrupole_coupling_size_MHz": 0.188, "highest_NQR_line_MHz": 0.143}, "H3": {"Vzz_1e21_V_per_m2": 2.71, "asymmetry": 0.02, "isotope": "2H", "quadrupole_coupling_size_MHz": 0.188, "highest_NQR_line_MHz": 0.141}, "H4": {"Vzz_1e21_V_per_m2": 2.76, "asymmetry": 0.04, "isotope": "2H", "quadrupole_coupling_size_MHz": 0.19, "highest_NQR_line_MHz": 0.145}, "H5": {"Vzz_1e21_V_per_m2": 2.73, "asymmetry": 0.02, "isotope": "2H", "quadrupole_coupling_size_MHz": 0.189, "highest_NQR_line_MHz": 0.143}, "H6": {"Vzz_1e21_V_per_m2": 2.65, "asymmetry": 0.07, "isotope": "2H", "quadrupole_coupling_size_MHz": 0.183, "highest_NQR_line_MHz": 0.141}, "H7": {"Vzz_1e21_V_per_m2": 2.73, "asymmetry": 0.02, "isotope": "2H", "quadrupole_coupling_size_MHz": 0.189, "highest_NQR_line_MHz": 0.143}, "H8": {"Vzz_1e21_V_per_m2": 2.25, "asymmetry": 0.06, "isotope": "2H", "quadrupole_coupling_size_MHz": 0.156, "highest_NQR_line_MHz": 0.119}, "H9": {"Vzz_1e21_V_per_m2": 2.65, "asymmetry": 0.05, "isotope": "2H", "quadrupole_coupling_size_MHz": 0.183, "highest_NQR_line_MHz": 0.14}, "H10": {"Vzz_1e21_V_per_m2": 2.66, "asymmetry": 0.03, "isotope": "2H", "quadrupole_coupling_size_MHz": 0.184, "highest_NQR_line_MHz": 0.139}, "H11": {"Vzz_1e21_V_per_m2": 2.59, "asymmetry": 0.06, "isotope": "2H", "quadrupole_coupling_size_MHz": 0.179, "highest_NQR_line_MHz": 0.137}, "H12": {"Vzz_1e21_V_per_m2": 2.29, "asymmetry": 0.02, "isotope": "2H", "quadrupole_coupling_size_MHz": 0.158, "highest_NQR_line_MHz": 0.119}, "H13": {"Vzz_1e21_V_per_m2": 2.66, "asymmetry": 0.04, "isotope": "2H", "quadrupole_coupling_size_MHz": 0.184, "highest_NQR_line_MHz": 0.139}, "H14": {"Vzz_1e21_V_per_m2": 2.72, "asymmetry": 0.06, "isotope": "2H", "quadrupole_coupling_size_MHz": 0.188, "highest_NQR_line_MHz": 0.143}, "H15": {"Vzz_1e21_V_per_m2": 2.74, "asymmetry": 0.05, "isotope": "2H", "quadrupole_coupling_size_MHz": 0.189, "highest_NQR_line_MHz": 0.144}, "O1": {"Vzz_1e21_V_per_m2": -13.6, "asymmetry": 0.52, "isotope": "17O", "quadrupole_coupling_size_MHz": 8.41, "highest_NQR_line_MHz": 2.41}, "O2": {"Vzz_1e21_V_per_m2": -12.6, "asymmetry": 0.52, "isotope": "17O", "quadrupole_coupling_size_MHz": 7.78, "highest_NQR_line_MHz": 2.23}, "O3": {"Vzz_1e21_V_per_m2": -12.9, "asymmetry": 0.5, "isotope": "17O", "quadrupole_coupling_size_MHz": 7.99, "highest_NQR_line_MHz": 2.29}, "O4": {"Vzz_1e21_V_per_m2": -12.8, "asymmetry": 0.38, "isotope": "17O", "quadrupole_coupling_size_MHz": 7.92, "highest_NQR_line_MHz": 2.32}, "N1": {"Vzz_1e21_V_per_m2": 2.3, "asymmetry": 0.37, "isotope": "14N", "quadrupole_coupling_size_MHz": 1.14, "highest_NQR_line_MHz": 0.956}, "N2": {"Vzz_1e21_V_per_m2": 2.08, "asymmetry": 0.53, "isotope": "14N", "quadrupole_coupling_size_MHz": 1.03, "highest_NQR_line_MHz": 0.905}, "Cl1": {"Vzz_1e21_V_per_m2": 38.4, "asymmetry": 0.05, "Vzz_axis": "towards a neighbouring C", "isotope": "35Cl", "quadrupole_coupling_size_MHz": 75.9, "highest_NQR_line_MHz": 38.0}, "Cl2": {"Vzz_1e21_V_per_m2": 38.8, "asymmetry": 0.04, "Vzz_axis": "towards a neighbouring C", "isotope": "35Cl", "quadrupole_coupling_size_MHz": 76.6, "highest_NQR_line_MHz": 38.3}, "Cl3": {"Vzz_1e21_V_per_m2": 38.8, "asymmetry": 0.05, "Vzz_axis": "towards a neighbouring C", "isotope": "35Cl", "quadrupole_coupling_size_MHz": 76.6, "highest_NQR_line_MHz": 38.3}}}, "ground_state": {"method": "r²SCAN+rVV10", "program": "dft", "energy_above_hull_meV_per_atom": 216, "magnetic_order": "none"}, "notes_on_the_results": {"notes": ["By Löwdin's projections, Cl1's p orbital along the axis of Vzz holds 1.23 electrons, and the two across it 1.94 each on average; Cl2's p orbital along the axis of Vzz holds 1.23 electrons, and the two across it 1.94 each on average; Cl3's p orbital along the axis of Vzz holds 1.24 electrons, and the two across it 1.94 each on average. These counts move charge from anions to cations, so they compare only between sites with like neighbours, and to about 0.03 electron. In our tests such counts followed large changes of a gradient, but not always those of about 10%.", "Where the asymmetry is near 1, Vzz's sign and axis say little."]}, "run_times": {"this_property": ["r²SCAN+rVV10 single point with electric field gradients (64 atoms, 72 k-points): 35 s on 16 vCPUs (AMD EPYC).", "r²SCAN+rVV10 single point (64 atoms, 72 k-points): 41 s on 16 vCPUs (AMD EPYC).", "Together these used 20 vCPU-minutes."]}}